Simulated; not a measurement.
{"formula": "Cs3NdCr3O12", "space_group": "C2/c", "property": "refractive index and optical absorption", "method": {"name": "r²SCAN by independent particles, moved to HSE06's gap, without excitons, local fields, phonons or spin–orbit coupling", "program": "our DFT code", "known_error": "We have no test with 4f electrons held in the core, and in our tests on 54 other crystals with direct gaps over 1.2 eV, it missed the refractive index measured below the gap by 3% on average."}, "notes": ["The 4f electrons of Nd are held in the core, so every transition from or to them is missing, and the real crystal can absorb light below these onsets.", "The chromate ion also absorbs light below this gap, by an excitation within the ion, so the gap is no edge of absorption. The onsets and the Abbe number are then too high, and the index too low.", "The onsets share the error of HSE06's gap. We have no test on chromates, and in our tests on 35 oxides of other early transition metals with wide gaps, HSE06 lay 1.0 eV above the measured edge of absorption on average.", "Coordinates of k are in the reciprocal axes of the conventional cell.", "The remaining notes are on the crystal's structure and ground state.", "Nd is calculated as trivalent, with its 4f electrons held in the core, so their moment and levels are left out. Its PAW file is pslibrary's, regenerated with an added f projector that was set by agreement with VASP.", "The gap in r²SCAN is usually too narrow, but the 4f levels that are left out, above all Pr's and Tb's, can really lie inside a wide gap, and make the real one narrower still."], "structure": {"cell": {"a": 28.011, "b": 10.401, "c": 10.458, "beta": 107.3}, "sites": [["Cs", "4c", 0.25, 0.25, 0], ["Cs", "4e", 0, 0.587, 0.25], ["Cs", "8f", 0.0546, 0.0786, 0.1478], ["Cs", "8f", 0.1539, 0.4521, 0.2319], ["Nd", "8f", 0.1714, 0.1319, 0.5741], ["Cr", "8f", 0.078, 0.303, 0.4395], ["Cr", "8f", 0.1179, 0.18, 0.8871], ["Cr", "8f", 0.229, 0.103, 0.3539], ["O", "8f", 0.0418, 0.3735, 0.5114], ["O", "8f", 0.0589, 0.1518, 0.8589], ["O", "8f", 0.0623, 0.3391, 0.2813], ["O", "8f", 0.0789, 0.1434, 0.457], ["O", "8f", 0.1302, 0.3298, 0.9257], ["O", "8f", 0.1347, 0.1443, 0.7517], ["O", "8f", 0.1376, 0.3438, 0.5118], ["O", "8f", 0.1506, 0.0882, 0.0145], ["O", "8f", 0.1719, 0.1548, 0.3342], ["O", "8f", 0.2296, 0.0279, 0.7677], ["O", "8f", 0.2366, 0.287, 0.6892], ["O", "8f", 0.2497, 0.0692, 0.5138]], "relaxed_in": "r²SCAN", "starting_structure": "a measured one from the Crystallography Open Database"}, "values": {"refractive_index_at_long_wavelengths": 1.88, "electronic_permittivity": 3.53, "refractive_index_at_589_nm": 1.94, "refractive_index_at_589_nm_by_polarisation": {"at 54° from a": 1.91, "along b": 1.93, "at 36° from c": 1.96}, "birefringence_at_long_wavelengths": 0.043, "birefringence_at_589_nm": 0.049, "abbe_number": 21, "onset_of_direct_absorption_at_1_per_μm_eV": 4.12, "onset_above_band_gap_eV": 0.09, "onset_of_direct_absorption_at_10_per_μm_eV": 4.64, "direct_absorption_at_589_nm_per_μm": 0, "efficiency_of_an_ideal_solar_cell_0.5_μm_thick_by_direct_absorption_percent": 0.0}, "ground_state": {"method": "r²SCAN", "program": "our DFT code", "energy_above_hull_meV_per_atom": 0, "magnetic_order_without_4f_moments": "none"}, "notes_on_the_results": {"notes": ["Every transition is moved up by 1.19 eV, which makes the least direct gap 4.03 eV, as in HSE06. That is also its band gap.", "The transition across r²SCAN's least direct gap, at the zone-boundary point k = (0.5, 0.5, 0), is forbidden or nearly so: its Kane energy 2|p|²/m is under 0.01 eV. The first transition at that point whose mean Kane energy is 1 eV or more lies 0.72 eV higher.", "Some polarisation reaches 1 per μm at 4.07 eV, and at 4.16 eV all of them do, a spread of 0.10 eV. The first polarisation lies at 4° from a and the last at 36° from c, 68° apart.", "Up to 11 eV, the mean ε₂, smoothed by 0.1 eV, has peaks of 5.8 at 4.9 eV, 3.4 at 6.5 eV, 5.0 at 8.0 eV and 3.5 at 9.7 eV."]}, "run_times": {"this_property": ["Our DFT code, HSE06 single point with band energies (76 atoms, 6 k-points, bands at 2 k-points): 81 min on 32 vCPUs (Intel Xeon).", "Our DFT code, r²SCAN single point with independent-particle optics (76 atoms, 15 k-points, 665 bands, k·p interpolation between the k-points): 1.7 min on 16 vCPUs (AMD EPYC).", "Our DFT code, r²SCAN single point with independent-particle optics (76 atoms, 15 k-points, 1 k-point for the optics, 213 empty bands): 83 s on 16 vCPUs (AMD EPYC).", "Together these used 44 vCPU-hours."]}}